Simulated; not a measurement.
{"formula": "Ti4Mn5Al", "space_group": "P4/mmm", "property": "optical response and colour of a metal", "method": {"name": "r²SCAN", "program": "dft", "known_error": "In our tests on 21 metals, its reflectance near 633 nm missed the measured one by 4 percentage points in the median, but by 19 to 28 in copper, TiN and AuAl₂, and in an earlier test by 38 in VN."}, "notes": ["The spectrum is that of independent particles, without local fields or spin–orbit coupling. The free electrons' damping isn't calculated, but taken as 0.1 eV. The transitions between bands are smeared by 0.1 eV, and their lifetimes, which would smooth peaks and dips, are left out.", "A reflectance is a flat surface's at normal incidence, and the colour is that of its mirror reflection in daylight. They and ε are means over polarisations. The film is free-standing and has that mean ε, and the sunlight is AM1.5G. The sphere is far smaller than the wavelength, and a value for a range is a mean over photon energy. The dip is the lowest clear local minimum from 390 to 750 nm, and its place is only rough.", "These are the figures of the magnetic order that is given, and can change much with that order. The plasma energy and colour can be far off if the moments are false.", "The lowest plasmon is taken as the first energy at which ε₁ rises through zero with an ε₂ under 2, or under 5 if that zero is sharp. The strongest peak of energy loss can lie far higher. Over 8 eV ε₁ often grazes zero, so the plasmon can be many eV wide, and another zero could have counted. Its energy hasn't been tested against measurement.", "The remaining notes are on the crystal's structure and ground state.", "r²SCAN can give a metal moments that are too large, or that the real one lacks, and can choose the wrong order."], "caution": "The crystal's structure or ground state is in some doubt; see the notes after the results.", "values": {"unscreened_plasma_energy_of_free_electrons_eV": 3.99, "least_unscreened_plasma_energy_over_polarisations_eV": 2.18, "polarisation_of_plasmon_and_onset": "across c", "lowest_plasmon_eV": 17.62, "interband_onset_eV": null, "reflectance_percent": {"450 nm": 46, "550 nm": 44, "633 nm": 47, "650 nm": 48}, "permittivity_at_633_nm": {"ε1": 2.3, "ε2": 15}, "dip_in_reflectance": {"wavelength_nm": 540, "reflectance_percent": 44}, "interband_ε2": {"0.5 eV": 86, "0.75 eV": 57, "1 eV": 38, "1.25 eV": 25, "1.5 eV": 18, "2 eV": 15, "3 eV": 18, "5 eV": 9.7}, "colour_CIELAB": {"L*": 73, "a*": 2, "b*": -1, "C*": 3}, "sunlight_absorbed_by_an_opaque_piece_percent": 43, "daylight_through_a_10_nm_film_percent": 29, "width_of_hyperbolic_range_eV": 0.0, "absorption_of_a_small_sphere_in_water_um2_per_um3": {"400 to 700 nm": 13, "700 to 1350 nm": 6.4}, "mean_interband_ε2_from_800_to_2500_nm": 41}, "structure": {"cell": {"a": 3.045, "c": 14.974}, "sites": [["Ti", "2g", 0, 0, 0.101], ["Ti", "2g", 0, 0, 0.299], ["Mn", "1c", 0.5, 0.5, 0], ["Mn", "2h", 0.5, 0.5, 0.2013], ["Mn", "2h", 0.5, 0.5, 0.4008], ["Al", "1b", 0, 0, 0.5]], "relaxed_in": "r²SCAN", "starting_structure": "a calculated one from the Alexandria database"}, "ground_state": {"method": "r²SCAN", "program": "dft", "energy_above_hull_meV_per_atom": 54, "magnetic_order": "ferrimagnetic", "kind_of_order_is_decided_in_this_method": false}, "notes_on_the_results": {"notes": ["The free electrons' plasma energy is 3.99 eV (4.6 across c and 2.2 along c). The plasmon is given for light polarised across c, where the crystal conducts best. That polarisation's ε₁ first rises through zero at 1.72 eV, but with an ε₂ of 15 that is too damped to count as a plasmon. The lowest zero that is sharp, or has little loss, is the plasmon at 17.62 eV.", "Up to 8 eV, the mean ε₂ of the transitions between bands has local peaks of 22 at 3.8 eV and 5.3 at 7.4 eV. For light polarised across c, the ε₂ of the transitions between bands is already over 1 at 0.3 eV, the lowest energy that is looked at, so no onset is given. A clear window, in which it stays under 1 just above the plasmon, is looked for only where the plasmon lies under 5 eV.", "At 633 nm, depending on the polarisation, it reflects 46% across c and 49% along c, a contrast of 3 points.", "The absorption of a small sphere of it in water has no strong, clear peak between 0.5 and 5 eV, but rises to 48 μm² per μm³ by 5 eV. The sphere's plasmon needs ε₁ near −3.5 and a small ε₂.", "From 0.3 eV, the lowest energy that is looked at, to 0.51 eV, ε₁ is negative for one polarisation and positive for another, and that is the widest of several such stretches. But to count as hyperbolic it has to be larger in size than ε₂ in both, and no such range is 0.05 eV wide. Within that stretch it comes nearest at 0.32 eV, where ε is −151 + 136i across c and 59 + 143i along c.", "The remaining notes are on the crystal's structure and ground state.", "The magnetic order is undecided, since the lowest states are too close to rank with confidence."]}, "run_times": {"this_property": ["r²SCAN single point with independent-particle optics (10 atoms, 676 k-points, 338-point k-mesh for the optics, 157 bands, k·p interpolation between the k-points, spin-polarised): 70 s on 16 vCPUs (AMD EPYC)."]}}